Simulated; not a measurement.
{"formula": "ZrCrAl5", "space_group": "P4/mmm", "property": "magnetic ground state among collinear orders", "method": {"name": "r²SCAN", "program": "dft", "known_error": "On metals of V to Ni other than oxides and halides in our tests, it told rightly whether a magnet has a net moment or is an antiferromagnet in 82 of 96, made strong magnets' net moments 14% too large on average, and gave moments to 13 of 22 that have no magnetic order. Its competing phases and elements may have used any of our builds. Put on one zero, their energies agreed within 0.13 meV per atom in nine of ten, but about one magnetic run in fifty ended in another state."}, "notes": ["The moments are spins alone, and a site's is that within a sphere whose radius is about 0.4 of its atom's shortest bond.", "Moments that are too large can reverse the polarisation's sign, as they do in iron.", "r²SCAN puts the magnetic metals Cr, Fe and Co too low in energy beside many of their compounds, so one that has been made can seem unstable, most of all where that element is among its competing phases.", "In our tests r²SCAN made most magnetic metals' net moments too large, a few by over half. A weak moment can be several times too large, and even a large one may not be real."], "caution": "Some of these results are doubtful; see the notes after them.", "values": {"magnetic_order": "ferromagnetic", "kind_of_order_is_decided_in_this_method": true, "net_moment_μB_per_formula_unit": 2.55, "magnetisation_T": 0.25, "site_moments_μB": {"Zr": -0.08, "Cr": 2.57}, "spin_polarisation_at_fermi_level_percent": -19, "list_of_orders": [{"order": "parallel spins", "energy_meV_per_magnetic_atom": 0}, {"order": "spins opposed in none of the Cr–Cr pairs at 4.20 Å and half at 6.84 Å", "energy_meV_per_magnetic_atom": 35}, {"order": "spins opposed in none of the Cr–Cr pairs at 4.20 Å and all at 6.84 Å", "energy_meV_per_magnetic_atom": 65}, {"order": "spins opposed in half of the Cr–Cr pairs at 4.20 Å and none at 6.84 Å", "energy_meV_per_magnetic_atom": 185}, {"order": "spins opposed in all of the Cr–Cr pairs at 4.20 Å and none at 6.84 Å", "energy_meV_per_magnetic_atom": 299}]}, "structure": {"cell": {"a": 4.192, "c": 6.852}, "sites": [["Zr", "1a", 0, 0, 0], ["Cr", "1b", 0, 0, 0.5], ["Al", "1c", 0.5, 0.5, 0], ["Al", "4i", 0, 0.5, 0.2956]], "relaxed_in": "r²SCAN", "starting_structure": "a guess, made by putting other elements into a known structure and scaling its cell"}, "ground_state": {"method": "r²SCAN", "program": "dft", "energy_above_hull_meV_per_atom": 122}, "notes_on_the_results": {"notes": ["By their coarse meshes of k-points, the list's energies can be several meV off.", "The polarisation is averaged over about 0.1 eV, and is negative since it favours the minority spin.", "This is the lowest state found from eight collinear starts. The list's distances and energies, per Cr, are from rougher runs with fewer k-points, on the structure relaxed from parallel spins. With the full k-points, and relaxed only where that promised a gain, the best other state of short period (spins opposed in none of the pairs at 4.20 Å and all at 6.84 Å) lies 61 meV per Cr higher. An order that turns over less often, as with two layers up and two down, or unevenly, as with one spin in four, lies closer to parallel spins, at +27 meV per Cr with the full k-points, but isn't counted as the best other state. The list leaves out further states, from +279 up."]}}